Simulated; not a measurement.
{"formula": "Fr2RbPuCl6", "space_group": "Fm-3m", "property": "relaxed structure and formation energy", "method": {"name": "r²SCAN+rVV10", "program": "dft", "known_error": "On compounds of Pa to Cm in our tests, with or without rVV10, it missed over 50 measured formation enthalpies by 0.07 to 0.08 eV per atom and 147 volumes by 2.2% on average."}, "notes": ["DFT took every step of the relaxation. No distortion of lower symmetry was looked for, except any that an order of spins or orbitals brings, so the crystal may be unstable against one.", "The values with spin–orbit coupling rest on a further run, with no atom moved and the spins started along c. All the others leave it out. With Pa to Cm we haven't tested the coupling's effect on the formation energy against measurement, and it can differ much between functionals and between programs.", "The hull is built from a list of measured and predicted phases of these elements, in the same method. Most of those were relaxed by a learned potential and then loosely by DFT, which in a few left the potential's cell as it was.", "The density takes Pu's mass number as 244.", "Our list of phases has no other structure of this formula, so none was compared.", "Nearly all the compounds of Fr from which the hull is built are copies of like elements' compounds, so a missing competing phase is likelier than usual.", "A partly filled 5f shell has several states in r²SCAN, and a calculation can end in one that is up to 0.1 eV per atom above the lowest, with another gap and another ranking of the magnetic orders.", "The moments on plutonium are the spins alone, without the orbital moment, which opposes the spin and is usually as large or larger. The real moments on plutonium, and their order, may be quite different, or they may vanish. With five 5f electrons plutonium's real moment is about 1 μB at most, and with six it is zero, so a larger spin here doesn't mean a larger real moment.", "Francium and plutonium have no stable isotopes, so this crystal is radioactive.", "With spin–orbit coupling a gap in r²SCAN+rVV10 is usually too narrow, so it needn't be nearer the real one than the gap without.", "r²SCAN+rVV10 can choose the wrong magnetic order, or give one to a crystal that really has none."], "caution": "Some of these results are doubtful; see the notes after them.", "structure": {"cell": {"a": 11.488}, "sites": [["Fr", "8c", 0.25, 0.25, 0.25], ["Rb", "4a", 0, 0, 0], ["Pu", "4b", 0.5, 0.5, 0.5], ["Cl", "24e", 0.2655, 0, 0]], "relaxed_in": "r²SCAN+rVV10", "before_relaxation": {"source": "a guess, made by putting other elements into another crystal's structure, with its cell estimated from like compounds, by learned potentials and a fit to DFT's volumes", "space_group": "Fm-3m", "cell": {"a": 11.688}, "sites": [["Fr", "8c", 0.25, 0.25, 0.25], ["Rb", "4a", 0, 0, 0], ["Pu", "4b", 0.5, 0.5, 0.5], ["Cl", "24e", 0.2671, 0, 0]]}}, "values": {"formation_energy_eV_per_atom": -2.382, "energy_above_hull_meV_per_atom": 30, "band_gap_eV": 1.17, "gap_is_direct": true, "least_direct_gap_eV": 1.17, "density_g_per_cm3": 4.33, "volume_Å3_per_atom": 37.91, "magnetic_order": "ferromagnetic", "kind_of_order_is_decided_in_this_method": false, "net_moment_μB_per_formula_unit": 5.0, "formation_energy_with_spin_orbit_eV_per_atom": -2.37, "band_gap_with_spin_orbit_eV": 0.92, "dimensions_of_bonding": 3, "is_polar": false, "nearest_neighbours_Å": {"Pu–Cl": 2.69, "Rb–Cl": 3.05, "Fr–Cl": 4.07}, "neighbours": {"Fr": "12 Cl at 4.07 Å [FrCl₁₂ cuboctahedron]", "Rb": "6 Cl at 3.05 Å [RbCl₆ octahedron]", "Pu": "6 Cl at 2.69 Å [PuCl₆ octahedron]", "Cl": "1 Pu at 2.69 Å, 1 Rb at 3.05 Å and 4 Fr at 4.07 Å"}, "lowest_mixture_of_other_formulas": [{"formula": "Fr2PuCl5", "space_group": "Pnma", "share_of_atoms": 0.4, "formation_energy_eV_per_atom": -2.43, "structure_is_by_analogy": true}, {"formula": "Rb2PuCl5", "space_group": "Pnma", "share_of_atoms": 0.4, "formation_energy_eV_per_atom": -2.468, "structure_is_from": "the Materials Project"}, {"formula": "FrCl", "space_group": "Pm-3m", "share_of_atoms": 0.2, "formation_energy_eV_per_atom": -2.266, "structure_is_by_analogy": true}], "energy_above_that_mixture_meV_per_atom": 30}, "notes_on_the_results": {"notes": ["The formation energy is relative to bcc Fr (a calculated form, as the solid has never been made), bcc Rb, distorted δ-Pu (not its usual form, antiferromagnetic in r²SCAN+rVV10, unlike the real metal) and Cl₂ molecules.", "The relaxed crystal is itself among the listed phases, one built by analogy with a form of Cs₂RbCeCl₆.", "The magnetic order is undecided, since the orders that were compared may have ended in different structures or states.", "A distortion to a lower symmetry strains the crystal by up to 0.3%, which is averaged out in the structure that is given. Before that averaging, Pu has 6 Cl (4 at 2.69 and 2 at 2.71 Å).", "The band gap is direct, at L. Both edges of the gap belong to the majority spin. The valence bands are as high at X, to within 0.01 eV. r²SCAN puts the filled 5f levels of plutonium too high and the empty ones too low, so the real gap may be much wider than r²SCAN's, as it was by 1.5 to 2 eV in our tests of three dioxides.", "A run with spin–orbit coupling can settle in several states, so it was started both afresh and from the saved density of a run without the coupling. The two ended 3 meV per Pu atom apart, which is too close to rank. The values with the coupling are those of the start from the density, and the fresh start had a gap of 1.01 eV. These starts can't rule out a still lower state. Each run that read the density was on the DFT code, and its time includes a repeat of the run that saved it."]}, "run_times": {"relaxation_and_ground_state": ["r²SCAN+rVV10 single point, 9 runs (10 atoms, spin-polarised): from 54 s (4×4×4 k-mesh, light settings) to 1.8 min (5×5×5 k-mesh) on 4 vCPUs (Intel Xeon), summing to 11 min.", "r²SCAN+rVV10 single point, 7 runs (20 atoms, spin-polarised): from 10 s (32 k-points, light settings) to 3.4 min (64 k-points) on 16 vCPUs, summing to 6.7 min.", "r²SCAN+rVV10 relaxation, 6 runs (spin-polarised): from 49 s (10 atoms, 5×5×5 k-mesh, 6 steps) to 8.3 min (20 atoms, 36 k-points, 18 steps) on 16 vCPUs, summing to 25 min.", "r²SCAN+rVV10 single point with band energies, 2 runs (10 atoms, 5×5×5 k-mesh, bands at 37 k-points, spin-polarised): 28 to 40 s each on 16 vCPUs.", "r²SCAN+rVV10 single point with band energies (10 atoms, 16 k-points, bands at 14 k-points, spin-polarised): 2.0 min on 4 vCPUs (Intel Xeon).", "r²SCAN+rVV10+SOC single point with band energies, 2 runs (10 atoms, 16 k-points): 44 s (bands at 14 k-points) and 5.2 min (with a search for the band edges over many further k-points) on 16 vCPUs.", "r²SCAN+rVV10+SOC single point with band energies, 2 runs (10 atoms, 16 k-points): 5.7 min (bands at 14 k-points) and 18 min (with a search for the band edges over many further k-points) on 4 vCPUs (Intel Xeon).", "Together these used 13 vCPU-hours."]}}